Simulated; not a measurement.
{"formula": "SmBiO2Br2", "space_group": "P4mm", "property": "refractive index and optical absorption", "method": {"name": "r²SCAN+rVV10 by independent particles, moved to HSE06's gap, without excitons, local fields, phonons or spin–orbit coupling", "program": "Our DFT code (and our DFT code for the ground state's spin–orbit coupling)", "known_error": "We have no test with 4f electrons held in the core, and in our tests on 54 other crystals with direct gaps over 1.2 eV, it missed the refractive index measured below the gap by 3% on average."}, "notes": ["Local fields would lower the index and the absorption most for light polarised perpendicular to its layers. In our tests on four layered semiconductors, that index less the one within the layers was 0.2 to 0.6 too high, so a large birefringence may be half the real one, and a small one many times too small or of the wrong sign. If p, d or f levels of Bi form a band edge, spin–orbit coupling mixes them, which can shrink the spread between polarisations. The 4f electrons of Sm are held in the core, so every transition from or to them is missing, and the real crystal can absorb light below these onsets.", "The onsets share the error of HSE06's gap. In our tests on 56 compounds of Tl, Pb or Bi, HSE06 without spin–orbit coupling missed the measured gap by 0.5 eV on average, and was usually too wide.", "The remaining notes are on the crystal's structure and ground state.", "Sm is calculated as trivalent, with its 4f electrons held in the core, so their moment and levels are left out. Its PAW file is pslibrary's, regenerated with an added f projector that was set by agreement with VASP.", "Sm's empty 4f level may really lie below the conduction band, and narrow the gap.", "The gap in r²SCAN+rVV10 is usually too narrow, unless a real 4f level lies inside it.", "With spin–orbit coupling a gap in r²SCAN+rVV10 is usually too narrow, so it needn't be nearer the real one than the gap without."], "structure": {"cell": {"a": 3.936, "c": 7.892}, "sites": [["Sm", "1a", 0, 0, 0], ["Bi", "1b", 0.5, 0.5, 0.306], ["O", "2c", 0.5, 0, 0.1538], ["Br", "1a", 0, 0, 0.5122], ["Br", "1b", 0.5, 0.5, 0.8139]], "relaxed_in": "r²SCAN+rVV10", "starting_structure": "a calculated one from the Open Quantum Materials Database"}, "values": {"refractive_index_at_long_wavelengths": 2.27, "electronic_permittivity": 5.15, "refractive_index_at_589_nm": 2.35, "refractive_index_at_589_nm_by_polarisation": {"across c": 2.4, "along c": 2.27}, "birefringence_at_long_wavelengths": 0.118, "birefringence_at_589_nm": 0.131, "abbe_number": 21, "onset_of_direct_absorption_at_1_per_μm_eV": 3.73, "onset_above_band_gap_eV": 0.5, "onset_of_direct_absorption_at_10_per_μm_eV": 4.68, "direct_absorption_at_589_nm_per_μm": 0, "efficiency_of_an_ideal_solar_cell_0.5_μm_thick_by_direct_absorption_percent": 0.5}, "ground_state": {"method": "r²SCAN+rVV10", "program": "Our DFT code, and our DFT code for spin–orbit coupling", "energy_above_hull_meV_per_atom": 0, "magnetic_order_without_4f_moments": "none"}, "notes_on_the_results": {"notes": ["Every transition is moved up by 0.58 eV, which makes the least direct gap 3.61 eV, as in HSE06. The band gap in HSE06 is 3.23 eV, and without phonons nothing is absorbed between the two.", "The transition across r²SCAN+rVV10's least direct gap, at Z, is allowed: its Kane energy 2|p|²/m is 2.05 eV, as a mean over polarisations (0.00 across c and 6.1 along c).", "Some polarisation reaches 1 per μm at 3.62 eV, and at 3.88 eV all of them do, a spread of 0.26 eV. By axis, it is first reached at 3.88 eV across c and 3.62 eV along c.", "Up to 11 eV, the mean ε₂, smoothed by 0.1 eV, has a peak of 10 at 6.4 eV.", "The mean indices, the absorption, its onsets and the efficiency are from n and k averaged over the three principal polarisations, whose permittivities are the eigenvalues of the complex tensor. The electronic permittivity is the mean of those eigenvalues in the static limit, and so needn't be the mean index squared.", "Spin–orbit coupling, which is left out, narrows the least direct gap by an estimated 0.44 eV, and may move the onsets by as much. A solar cell's efficiency could be far from this one. That estimate is from r²SCAN's gaps with and without the coupling, in our DFT code.", "The remaining notes are on the crystal's structure and ground state.", "The earlier builds can't add it with PAW files that hold 4f electrons in the core. The two runs' gaps are 2.30 eV with the coupling and 2.71 eV without it, and the gap that is given adds that change to the ground state's own."]}, "run_times": {"this_property": ["Our DFT code, HSE06 single point with band energies (6 atoms, 64 k-points, bands at 1 k-point): 11 s on 16 vCPUs (AMD EPYC).", "Our DFT code, r²SCAN+rVV10 single point with independent-particle optics (6 atoms, 128 k-points, 56 bands, k·p interpolation between the k-points): 42 s on 4 vCPUs (Intel Xeon).", "Our DFT code, r²SCAN+rVV10 single point with independent-particle optics (6 atoms, 128 k-points, 1 k-point for the optics, 17 empty bands): 18 s on 4 vCPUs (Intel Xeon).", "Together these used 6.9 vCPU-minutes."]}}